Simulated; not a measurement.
{"formula": "Sr3La", "space_group": "P-6m2", "property": "plasma frequency and Fermi velocity", "method": {"name": "r²SCAN", "program": "The DFT code and BoltzTraP2 26.3.1", "known_error": "In our tests on 28 metals, its plasma frequencies missed the measured ones by 13% in the median and were mostly too high, most of all in the magnets Fe and FeSn, at 1.7 and 2.6 times the measured."}, "notes": ["BoltzTraP2 interpolated the bands from 5768 irreducible k-points. The sums over the Fermi surface are at 300 K, without spin–orbit coupling. The plasma frequency is Drude's, unscreened. All electrons are taken to have one mean free path λ, which isn't calculated. Correlations that make electrons heavier are left out.", "These are the figures of the magnetic order that is given, and can change much with that order.", "The remaining notes are on the crystal's structure and ground state.", "r²SCAN can give a metal moments that are too large, or that the real one lacks, and can choose the wrong order."], "caution": "The crystal's structure or ground state is in some doubt; see the notes after the results.", "values": {"plasma_frequency_eV": 0.86, "rms_fermi_velocity_1e5_m_per_s": 2.1, "resistivity_times_mean_free_path_1e-16_ohm_m2": 154, "lowest_plasma_frequency_eV": 0.56, "highest_plasma_frequency_eV": 0.98, "resistivity_times_mean_free_path_along_best_axis_1e-16_ohm_m2": 121, "resistivity_times_mean_free_path_along_worst_axis_1e-16_ohm_m2": 344, "spin_polarisation_of_current_percent": 96}, "structure": {"cell": {"a": 4.149, "c": 13.704}, "sites": [["Sr", "1a", 0, 0, 0], ["Sr", "2h", "1/3", "2/3", 0.2627], ["La", "1b", 0, 0, 0.5]], "relaxed_in": "r²SCAN", "starting_structure": "a calculated one from the Alexandria database"}, "ground_state": {"method": "r²SCAN", "program": "dft", "energy_above_hull_meV_per_atom": 47, "magnetic_order": "ferromagnetic", "kind_of_order_is_decided_in_this_method": false}, "notes_on_the_results": {"notes": ["The plasma frequency is 0.98 eV in the ab plane and 0.56 along c, with a root mean square of 0.86.", "The resistivity times λ is 121 × 10⁻¹⁶ Ω m² in the ab plane and 344 along c, with a harmonic mean of 154.", "The mean plasma frequency is 0.85 eV for the majority spin and 0.13 eV for the minority spin, which add in squares. In these sums the two spins have 0.28 and 0.05 states per eV and atom, with root-mean-square velocities of 2.26 and 0.78 × 10⁵ m/s. With one relaxation time, the current's spin polarisation is 96%, in favour of the majority spin.", "The remaining notes are on the crystal's structure and ground state.", "The magnetic order is undecided, since an order that lay near or below parallel spins in rougher runs has no final run on this structure.", "A distortion to a lower symmetry shifts atoms by up to 0.04 Å, which is averaged out in the structure that is given."]}, "run_times": {"this_property": ["r²SCAN single point with band energies, 18 runs (8 atoms, 288 k-points, spin-polarised): from 38 s (bands at 156 k-points) to 4.3 min (bands at 1,154 k-points) on 16 vCPUs, summing to 30 min.", "BoltzTraP2, band interpolation and Boltzmann transport, 6 runs (8 atoms): from 3 s (19 bands, 32 irreducible k-points) to 60 s (22 bands, 2,178 irreducible k-points) on 4 vCPUs (AMD EPYC), summing to 92 s.", "BoltzTraP2, band interpolation and Boltzmann transport (8 atoms, 22 bands, 5,768 irreducible k-points): 3.7 min on 32 vCPUs (AMD EPYC).", "Together these used 10 vCPU-hours."]}}